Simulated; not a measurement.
{"formula": "Co5Pt", "space_group": "P4/mmm", "property": "orbital make-up of the electronic states", "method": {"name": "r²SCAN, with Löwdin's projections of the states", "program": "our DFT code", "known_error": "In our tests on 61 crystals, our DFT code and VASP agreed within 0.05 eV on a centre and 1 point on a share nine times in ten, but another choice of orbitals often changes a share by 10 to 60% of itself, and typically moves a centre by 0.1 eV, or by 0.3 for an early metal's d and 0.7 for a metal's p."}, "notes": ["Our DFT code projects the states on free atoms' orbitals, made orthogonal by Löwdin's method, and our own script averages over energy, so counts and shares are approximate.", "A shell's centre is the mean energy of the middle 80% of its filled states, over all its element's atoms, and its marks are the means around their 10% and 90% points. Its count includes its share of the bonds, so a formally empty shell has one too.", "Energies are from the Fermi level, and states are counted down to −12 eV. A shell may have gaps between its marks, so its centre is a mean and needn't be a level. Weight in a distant band can pull a mark far out, and the centre too.", "Densities of states are of both spins, and are converged to about 5%, except beside narrow peaks and in dips. Those at the Fermi level are averaged over about 0.1 eV, so beside a steep edge they take in its tail.", "The rest of the states lies in shells that aren't named, such as most elements' outer s, or in no orbital, as between the atoms. Most metals' empty p shells aren't projected on, so their neighbours' counts and shares take in part of that weight.", "These states are calculated without spin–orbit coupling, which would split Pt 5d.", "The remaining notes are on the crystal's structure and ground state.", "r²SCAN puts the magnetic metals Cr, Fe and Co too low in energy beside many of their compounds, so one that has been made can seem unstable, most of all where that element is among its competing phases.", "r²SCAN can give a metal moments that are too large, or that the real one lacks, and can choose the wrong order."], "caution": "The crystal's structure or ground state is in some doubt; see the notes after the results.", "values": {"filled_shells": {"Co 3d": {"electrons_per_atom": 7.7, "centre_eV": -2.95, "lower_mark_eV": -5.1, "upper_mark_eV": -0.9}, "Pt 5d": {"electrons_per_atom": 9.0, "centre_eV": -4.02, "lower_mark_eV": -6.5, "upper_mark_eV": -1.2}}, "states_at_the_fermi_level_per_eV_per_atom": 0.77, "mean_states_per_eV_per_atom_in_ranges_from_the_fermi_level": {"−1.5 to 0 eV": 0.95, "−0.3 to 0 eV": 0.75, "0 to 0.3 eV": 0.91, "0 to 1.5 eV": 1.14}, "shares_at_the_fermi_level_percent": {"Co 3d": 80, "Pt 5d": 7, "the rest": 12}, "states_at_the_fermi_level_per_eV_per_atom_of_its_element": {"Co 3d": 0.74, "Pt 5d": 0.34}}, "structure": {"cell": {"a": 2.612, "c": 10.304}, "sites": [["Co", "1a", 0, 0, 0], ["Co", "2g", 0, 0, 0.3145], ["Co", "2h", 0.5, 0.5, 0.1579], ["Pt", "1d", 0.5, 0.5, 0.5]], "relaxed_in": "r²SCAN", "starting_structure": "a calculated one from the Alexandria database"}, "ground_state": {"method": "r²SCAN", "program": "our DFT code", "energy_above_hull_meV_per_atom": 73, "magnetic_order": "ferromagnetic"}, "notes_on_the_results": {"notes": ["Within 1.5 eV of the Fermi level the density of states, per eV and atom and averaged over about 0.1 eV, is highest (1.58) at +1.05 eV. It stays above half of that from +0.03 to +1.43 eV. Within 1.5 eV of the Fermi level it is lowest (0.60) at the upper end of that range.", "The remaining notes are on the crystal's structure and ground state.", "Another structure of this formula, one from Alexandria in space group P-62m, lies 26 meV per atom below the crystal."]}, "run_times": {"this_property": ["Our DFT code, r²SCAN single point with density of states (6 atoms, 784 k-points, 4,375-point k-mesh for the density of states, spin-polarised): 30 s on 16 vCPUs (AMD EPYC)."]}}